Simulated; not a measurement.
{"formula": "Li3Pd3Al2", "space_group": "R3m", "property": "relaxed structure and formation energy", "method": {"name": "r²SCAN", "program": "dft", "known_error": "On alloys and other crystals with few anions or none in our tests, it missed measured formation enthalpies by 0.05 eV per atom and volumes by 1.5% on average. Its competing phases and elements may have used any of our builds. Put on one zero, their energies agreed within 0.13 meV per atom in nine of ten, but about one magnetic run in fifty ended in another state."}, "notes": ["A learned potential took the relaxation's first steps, and DFT finished it. No distortion of lower symmetry was looked for, except any that an order of spins or orbitals brings, so the crystal may be unstable against one.", "The hull is built from a list of measured and predicted phases of these elements, in the same method. Most of those were relaxed by a learned potential and then loosely by DFT, which in a few left the potential's cell as it was.", "In our tests the cohesive energies of 22 transition metals missed by 0.4 eV per atom on average, and a compound carries its elements' errors in proportion.", "The states at the Fermi level are averaged over about 0.1 eV.", "A label such as Li1 counts that element's sites, in the structure's order.", "The formation energy is relative to bcc Li, fcc Pd (ferromagnetic in r²SCAN, unlike the real metal; the moments lower that metal by about 10 meV per Pd atom) and fcc Al.", "Our list of phases has no other structure of this formula, so none was compared."], "values": {"formation_energy_eV_per_atom": -0.671, "energy_above_hull_meV_per_atom": 0, "cohesive_energy_eV_per_atom": 3.7, "band_gap_eV": 0.0, "states_at_fermi_level_per_eV_per_atom": 0.33, "unenhanced_sommerfeld_coefficient_mJ_per_K2_per_mol_of_atoms": 0.77, "density_g_per_cm3": 5.99, "volume_Å3_per_atom": 13.66, "magnetic_order": "none", "dimensions_of_bonding": 3, "is_polar": true, "nearest_neighbours_Å": {"Pd–Al": 2.56, "Li–Li": 2.59, "Li–Pd": 2.6}, "neighbours": {"Li1": "7 Pd (6 at 2.61 and 1 at 2.63 Å), 1 Li at 2.66 Å and 6 Al (3 at 2.97 and 3 at 2.98 Å)", "Li2": "4 Li (3 at 2.59 and 1 at 2.66 Å), 4 Al (3 at 2.64 and 1 at 2.66 Å) and 6 Pd (3 at 2.99 and 3 at 3.03 Å)", "Li3": "3 Li at 2.59 Å, 5 Pd (1 at 2.60, 3 at 2.61 and 1 at 2.62 Å) and 6 Al (3 at 3.04 and 3 at 3.06 Å)", "Pd1": "4 Al (1 at 2.56 and 3 at 2.58 Å), 7 Li (1 at 2.60, 3 at 2.61 and 3 at 3.03 Å) and 3 Pd at 3.03 Å", "Pd2": "4 Al (3 at 2.57 and 1 at 2.58 Å), 4 Li (3 at 2.61 and 1 at 2.62 Å) and 6 Pd (3 at 3.00 and 3 at 3.03 Å)", "Pd3": "7 Li (3 at 2.61, 1 at 2.63 and 3 at 2.99 Å), 4 Al (3 at 2.63 and 1 at 2.68 Å) and 3 Pd at 3.00 Å", "Al1": "7 Pd (1 at 2.56, 3 at 2.57 and 3 at 2.63 Å) and 7 Li (1 at 2.66, 3 at 2.97 and 3 at 3.06 Å)", "Al2": "5 Pd (4 at 2.58 and 1 at 2.68 Å) and 9 Li (3 at 2.64, 3 at 2.98 and 3 at 3.04 Å)"}, "lowest_mixture_of_other_formulas": [{"formula": "LiPd2Al", "space_group": "Fm-3m", "share_of_atoms": 0.5, "formation_energy_eV_per_atom": -0.808, "structure_is_from": "the Materials Project"}, {"formula": "Li3PdAl", "space_group": "P2_13", "share_of_atoms": 0.312, "formation_energy_eV_per_atom": -0.428, "structure_is_from": "our own calculations"}, {"formula": "LiPdAl", "space_group": "P-3m1", "share_of_atoms": 0.188, "formation_energy_eV_per_atom": -0.688, "structure_is_by_analogy": true}], "energy_above_that_mixture_meV_per_atom": -4}, "structure": {"cell": {"a": 4.247, "c": 20.993}, "sites": [["Li", "3a", 0, 0, 0], ["Li", "3a", 0, 0, 0.1269], ["Li", "3a", 0, 0, 0.4994], ["Pd", "3a", 0, 0, 0.3754], ["Pd", "3a", 0, 0, 0.624], ["Pd", "3a", 0, 0, 0.8748], ["Al", "3a", 0, 0, 0.2534], ["Al", "3a", 0, 0, 0.747]], "relaxed_in": "r²SCAN", "before_relaxation": {"source": "a calculated one from the Alexandria database", "space_group": "R3m", "cell": {"a": 4.284, "c": 21.101}, "sites": [["Li", "3a", 0, 0, 0], ["Li", "3a", 0, 0, 0.1266], ["Li", "3a", 0, 0, 0.4999], ["Pd", "3a", 0, 0, 0.3765], ["Pd", "3a", 0, 0, 0.6242], ["Pd", "3a", 0, 0, 0.8741], ["Al", "3a", 0, 0, 0.2535], ["Al", "3a", 0, 0, 0.7472]]}}, "notes_on_the_results": {"notes": ["The relaxed crystal is itself among the listed phases, one from Alexandria.", "No lower state came from starting with parallel spins."]}, "run_times": {"relaxation_and_ground_state": ["The learned potential PET-MAD, first guess at the structure, which DFT may not use (8 atoms): 15 s on 4 vCPUs (AMD EPYC).", "r²SCAN single point, 5 runs (8 atoms): from 8 s (108 k-points, spin-polarised) to 18 s (864 k-points) on 4 vCPUs (Intel Xeon), summing to 59 s.", "r²SCAN relaxation (8 atoms, 392 k-points, 5 steps): 23 s on 4 vCPUs (Intel Xeon).", "r²SCAN relaxation (8 atoms, 864 k-points, 4 steps): 15 s on 16 vCPUs (Intel Xeon).", "r²SCAN single point with band energies (8 atoms, 500 k-points, bands at 213 k-points): 15 s on 16 vCPUs (Intel Xeon).", "Together these used 14 vCPU-minutes."]}}